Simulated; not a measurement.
{"formula": "W2RuIr", "space_group": "Pmma", "property": "electric field gradients and quadrupole couplings", "method": {"name": "r²SCAN", "program": "dft", "known_error": "These runs use's own PAW data, which differ from the ground state's."}, "notes": ["The gradients are for atoms at rest. Vzz is the tensor's principal value of largest size. A coupling is the size of eQVzz/h, for the isotope's tabulated quadrupole moment Q (Stone, IAEA, INDC(NDS)-0833, 2021). A site's number counts its element's sites in the structure's order.", "Spin–orbit coupling is left out, which can move the gradients at and beside W and Ir. In our tests it moved some heavy elements' by next to nothing, and Bi's in Bi₂Se₃ by over half.", "We haven't compared a gradient at W1 and W2 with measurement, so the known error doesn't cover it."], "caution": "Some of these results are doubtful; see the notes after them.", "structure": {"cell": {"a": 3.922, "b": 3.852, "c": 7.843}, "sites": [["W", "2e", 0.25, 0, 0.1239], ["W", "2e", 0.25, 0, 0.6265], ["Ru", "2f", 0.25, 0.5, 0.8733], ["Ir", "2f", 0.25, 0.5, 0.3759]], "relaxed_in": "r²SCAN", "starting_structure": "a calculated one from the Alexandria database"}, "values": {"sites": {"W1": {"Vzz_1e21_V_per_m2": 6.02, "asymmetry": 0.13}, "W2": {"Vzz_1e21_V_per_m2": 4.23, "asymmetry": 0.13}, "Ru": {"Vzz_1e21_V_per_m2": -0.46, "asymmetry": 0.18, "isotope": "101Ru", "quadrupole_coupling_size_MHz": 5.16, "highest_NQR_line_MHz": 1.54}, "Ir": {"Vzz_1e21_V_per_m2": -1.67, "asymmetry": 0.31, "Vzz_axis": "along b", "isotope": "191Ir", "quadrupole_coupling_size_MHz": 32.9, "highest_NQR_line_MHz": 16.7}}}, "ground_state": {"method": "r²SCAN", "program": "dft", "energy_above_hull_meV_per_atom": 90, "magnetic_order": "none"}, "notes_on_the_results": {"notes": ["At Ir, a coarser mesh of k-points changes the gradient by 5%.", "By Löwdin's projections in the DFT code, Ir's d orbitals hold 7.87 electrons, and dxy + dx²−y² − (dxz + dyz)/2 − dz² is +0.03, with z along the axis of Vzz. These counts move charge from anions to cations, so they compare only between sites with like neighbours, and to about 0.03 electron. A positive imbalance makes Vzz more positive, but uneven p orbitals, which aren't counted, often outweigh it.", "The gradient at Ir is less sure than the known error says.", "At W1, W2 and Ru, a coarser mesh of k-points may change the gradient by up to a quarter, or by 0.04 × 10²¹ V/m² where it is small."]}, "run_times": {"this_property": ["r²SCAN single point with electric field gradients (8 atoms, 3,328 k-points): 70 s on 4 vCPUs (Intel Xeon).", "r²SCAN single point with electric field gradients on a coarser k-mesh as a check (8 atoms, 1,568 k-points): 32 s on 4 vCPUs (Intel Xeon).", "r²SCAN single point (8 atoms, 800 k-points): 40 s on 4 vCPUs (Intel Xeon).", "Together these used 9.5 vCPU-minutes."]}}